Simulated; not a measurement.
{"formula": "C9H10ClFO2S", "space_group": "P-1", "property": "spin–orbit splittings at the band edges", "method": {"name": "r²SCAN with spin–orbit coupling", "program": "dft", "known_error": "In our tests on 11 semiconductors with no atom heavier than tellurium, r²SCAN's split-off energies were typically 5% under the measured ones (in Carrier and Wei, arXiv:cond-mat/0403409), while its gaps are usually too narrow, and its spin splittings have had only one test against measurement (Sakano et al., arXiv:1205.3005)."}, "notes": ["The bands, and so the gap, were made self-consistent with spin–orbit coupling, with no atom moved.", "The crystal has an inversion, which with time reversal keeps every level twofold, so no band's spins are split.", "Coordinates of k are in the reciprocal axes of the conventional cell.", "The remaining notes are on the crystal's structure and ground state.", "In a crystal of molecules, the gap in r²SCAN+rVV10 was typically 35 to 45% narrower than by G₀W₀ in our tests."], "structure": {"cell": {"a": 5.638, "b": 7.609, "c": 11.733, "alpha": 74.09, "beta": 87.01, "gamma": 88.74}, "sites": [["C", "2i", 0.068, 0.187, 0.0837], ["C", "2i", 0.1067, 0.5564, 0.801], ["C", "2i", 0.1078, 0.3545, 0.2277], ["C", "2i", 0.146, 0.7221, 0.9443], ["C", "2i", 0.197, 0.2272, 0.1707], ["C", "2i", 0.2083, 0.22, 0.4592], ["C", "2i", 0.2366, 0.5952, 0.8884], ["C", "2i", 0.2435, 0.103, 0.6765], ["C", "2i", 0.3399, 0.2403, 0.5647], ["H", "2i", 0.0153, 0.2229, 0.4736], ["H", "2i", 0.0543, 0.1238, 0.6924], ["H", "2i", 0.1338, 0.0894, 0.0374], ["H", "2i", 0.1697, 0.4553, 0.7571], ["H", "2i", 0.2667, 0.0957, 0.4355], ["H", "2i", 0.28, 0.9628, 0.6733], ["H", "2i", 0.3058, 0.3781, 0.575], ["H", "2i", 0.3657, 0.1587, 0.1931], ["H", "2i", 0.3254, 0.715, 0.4169], ["H", "2i", 0.4034, 0.5256, 0.9137], ["O", "2i", 0.1566, 0.5752, 0.3633], ["O", "2i", 0.4152, 0.7871, 0.4579], ["S", "2i", 0.2815, 0.415, 0.3337], ["Cl", "2i", 0.388, 0.1334, 0.8032], ["F", "2i", 0.2701, 0.7572, 0.0306]], "relaxed_in": "r²SCAN+rVV10", "starting_structure": "a measured one from the Crystallography Open Database"}, "values": {"r²SCAN_gap_without_the_coupling_eV": 3.97, "r²SCAN_gap_with_the_coupling_eV": 3.97, "valence_top_at": "Γ", "conduction_bottom_at": "zone-boundary point k = (0.5, 0.5, 0)", "valence_spin_splitting_meV": 0, "valence_spin_splitting_coefficient_α_eV_Å": 0, "conduction_spin_splitting_meV": 0, "conduction_spin_splitting_coefficient_α_eV_Å": 0}, "ground_state": {"method": "r²SCAN+rVV10", "program": "dft", "energy_above_hull_meV_per_atom": 240, "magnetic_order": "none"}, "notes_on_the_results": {"notes": ["Without the coupling, neither edge is a threefold level that lies clear of the other bands, so no split-off energy is given.", "The remaining notes are on the crystal's structure and ground state.", "Its volume ends 7% smaller than in the measured structure from which it began. The calculation leaves out thermal and zero-point expansion."]}, "run_times": {"this_property": ["r²SCAN single point, 2 runs (48 atoms): 6 s (24 k-points) and 12 s (96 k-points) on 16 vCPUs (AMD EPYC).", "r²SCAN single point with band energies, 2 runs (48 atoms, 24 k-points): 11 s (bands at 89 k-points) and 20 s (bands at 110 k-points) on 16 vCPUs (AMD EPYC).", "r²SCAN+SOC single point with band energies (48 atoms, 24 k-points, with a search for the band edges over many further k-points): 38 s on 16 vCPUs (Intel Xeon).", "Together these used 23 vCPU-minutes."]}}